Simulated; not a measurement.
{"formula": "Mo2Cr4Al3C3", "space_group": "C2/c", "property": "orbital make-up of the electronic states", "method": {"name": "r²SCAN, with Löwdin's projections of the states", "program": "our DFT code", "known_error": "In our tests on 61 crystals, our DFT code and VASP agreed within 0.05 eV on a centre and 1 point on a share nine times in ten, but another choice of orbitals often changes a share by 10 to 60% of itself, and typically moves a centre by 0.1 eV, or by 0.3 for an early metal's d and 0.7 for a metal's p."}, "notes": ["Our DFT code projects the states on free atoms' orbitals, made orthogonal by Löwdin's method, and our own script averages over energy, so counts and shares are approximate.", "A shell's centre is the mean energy of the middle 80% of its filled states, over all its element's atoms, and its marks are the means around their 10% and 90% points. Its count includes its share of the bonds, so a formally empty shell has one too.", "Energies are from the Fermi level, and states are counted down to −17 eV. A shell may have gaps between its marks, so its centre is a mean and needn't be a level. Weight in a distant band can pull a mark far out, and the centre too.", "Densities of states are of both spins, and are converged to about 5%, except beside narrow peaks and in dips. Those at the Fermi level are averaged over about 0.1 eV, so beside a steep edge they take in its tail.", "The rest of the states lies in shells that aren't named, such as most elements' outer s, or in no orbital, as between the atoms. Most metals' empty p shells aren't projected on, so their neighbours' counts and shares take in part of that weight.", "The remaining notes are on the crystal's structure and ground state.", "r²SCAN puts the magnetic metals Cr, Fe and Co too low in energy beside many of their compounds, so one that has been made can seem unstable, most of all where that element is among its competing phases.", "r²SCAN can give a metal moments that are too large, or that the real one lacks, and can choose the wrong order."], "structure": {"cell": {"a": 8.78, "b": 5.083, "c": 13.049, "beta": 102.96}, "sites": [["Mo", "8f", 0.0503, 0.0852, 0.9032], ["Cr", "8f", 0.1102, 0.41, 0.0831], ["Cr", "8f", 0.2221, 0.4142, 0.4169], ["Al", "4e", 0, 0.5359, 0.25], ["Al", "8f", 0.1885, 0.1033, 0.2502], ["C", "4c", 0.25, 0.25, 0], ["C", "8f", 0.0857, 0.2537, 0.5005]], "relaxed_in": "r²SCAN", "starting_structure": "a calculated one from the Open Quantum Materials Database"}, "values": {"filled_shells": {"Mo 4d": {"electrons_per_atom": 5.2, "centre_eV": -3.53, "lower_mark_eV": -7.8, "upper_mark_eV": -0.8}, "Cr 3d": {"electrons_per_atom": 5.1, "centre_eV": -2.68, "lower_mark_eV": -6.4, "upper_mark_eV": -0.5}, "Al 3p": {"electrons_per_atom": 2.2, "centre_eV": -3.88, "lower_mark_eV": -7.8, "upper_mark_eV": -1.7}, "C 2p": {"electrons_per_atom": 3.2, "centre_eV": -5.27, "lower_mark_eV": -6.9, "upper_mark_eV": -3.3}}, "states_at_the_fermi_level_per_eV_per_atom": 0.44, "mean_states_per_eV_per_atom_in_ranges_from_the_fermi_level": {"−1.5 to 0 eV": 0.54, "−0.3 to 0 eV": 0.44, "0 to 0.3 eV": 0.46, "0 to 1.5 eV": 0.73}, "shares_at_the_fermi_level_percent": {"Cr 3d": 66, "Mo 4d": 23, "Al 3p": 4, "C 2p": 4, "the rest": 3}, "states_at_the_fermi_level_per_eV_per_atom_of_its_element": {"Mo 4d": 0.61, "Cr 3d": 0.87, "Al 3p": 0.074, "C 2p": 0.073}}, "ground_state": {"method": "r²SCAN", "program": "our DFT code", "energy_above_hull_meV_per_atom": 29, "magnetic_order": "antiferromagnetic"}, "notes_on_the_results": {"notes": ["Within 1.5 eV of the Fermi level the density of states, per eV and atom and averaged over about 0.1 eV, is highest (0.97) at +1.45 eV. Within 1.5 eV of the Fermi level it is lowest (0.41) at −0.25 eV."]}, "run_times": {"this_property": ["Our DFT code, r²SCAN single point with density of states (48 atoms, 84 k-points, 624-point k-mesh for the density of states, spin-polarised): 6.8 min on 16 vCPUs (AMD EPYC)."]}}